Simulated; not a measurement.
{"material": "amorphous Ta₀.₆Hf₀.₄O₂.₃ on GaAs", "family": "amorphous insulators on silicon, germanium and other cubic channels", "design": {"channel": "GaAs", "host": "Ta", "guest": "Hf", "share": 0.4, "nitrogen": 0}, "what": "one cell of amorphous Ta₀.₆Hf₀.₄O₂.₃", "formula": "Hf12Ta18O69", "method": "Quenched from the melt with the learned potential PET-MAD, which also gave the vibrations, and relaxed with its cell in r²SCAN (our DFT code). The gap with vibrations is from one snapshot, so its difference from the gap at rest is noisy. A gap is at Γ. It passes over one filled level for every 20 anions, and up to as many empty ones that are spread over fewer than ten atoms. The optical permittivity is from r²SCAN in VASP.", "check_against_measurements": {"summary": "This method failed its check, against internal photoemission from one group on 12 channels and photoemission from seven groups on silicon. Between channels, a change in the insulator's conduction edge over the channel's valence edge was 0.68 eV off (root mean square), where 0.5 was allowed and predicting no change gives 0.70. A change of insulator was 0.69 eV off for electrons, against 0.64, and 0.87 for holes, against 0.92. Without silica, both were about twice as far off as predicting no change. Against internal photoemission, the conduction edges of insulators other than silica lay 0.5 eV too low on silicon, on average, and 0.5 eV too high on germanium. Barriers for holes were 0.7 eV too high on average, and Al₂O₃'s and HfO₂'s on silicon 0.9 to 2.3 eV too high. Nine of the alloy channels weren't compared, SiGe among them. The channel's gap, which the barrier for electrons subtracts, is unchecked, as are the density, the permittivity and the bonds.", "properties": {}}, "caveats": ["By our own rule, a cell is partly crystallised if its cations' strongest Bragg peak is over half a perfect crystal's. Glassy ones have 0.15 to 0.4 of it, and some lie between.", "The hybrid's gaps of these glasses can miss those of real films by about 2 eV either way. Silica's is 9.9 eV against a measured 8.9 (Afanas'ev and Stesmans, 2000)."], "quench_ps": 13.8, "partly_crystallised": false, "density_g_cm3": 7.697, "optical_permittivity_zz": 4.103, "gap_ev": {"r2scan": 4.119, "hse06": 5.195, "dielectric_dependent_pbe0": 5.906, "dielectric_dependent_pbe0_with_vibrations": 5.426}, "cations": {"Hf": {"anions_around": 5.917, "median_bond_angstrom": 2.072}, "Ta": {"anions_around": 5.833, "median_bond_angstrom": 1.986}}, "largest_force_left_ev_angstrom": 0.058, "structure_from_learned_potential": {"lattice_angstrom": [[11.186, 0.0, 0.0], [0.0, 11.186, 0.0], [0.0, 0.0, 11.186]], "sites_fractional": [["O", 0.295, 0.2861, 0.8573], ["Hf", 0.9422, 0.8332, 0.4873], ["Ta", 0.4016, 0.2602, 0.236], ["Hf", 0.9475, 0.2071, 0.9935], ["O", 0.3225, 0.0757, 0.5971], ["O", 0.577, 0.0483, 0.4419], ["O", 0.8873, 0.1766, 0.5509], ["Hf", 0.05, 0.1204, 0.5179], ["Hf", 0.0057, 0.5146, 0.523], ["O", 0.1827, 0.4632, 0.4871], ["O", 0.6476, 0.9315, 0.2446], ["O", 0.3722, 0.4439, 0.2386], ["Ta", 0.2116, 0.3768, 0.9881], ["Ta", 0.1255, 0.9723, 0.9583], ["O", 0.8745, 0.6348, 0.2371], ["O", 0.5637, 0.2064, 0.8627], ["O", 0.9795, 0.3236, 0.1422], ["O", 0.5238, 0.8564, 0.0438], ["Ta", 0.9659, 0.4985, 0.1603], ["O", 0.2185, 0.2945, 0.3214], ["Ta", 0.6795, 0.908, 0.0876], ["Hf", 0.1739, 0.7108, 0.9965], ["O", 0.4481, 0.2678, 0.3951], ["O", 0.9257, 0.6596, 0.4789], ["O", 0.7408, 0.6368, 0.8432], ["O", 0.7458, 0.7387, 0.0754], ["O", 0.3502, 0.4791, 0.7309], ["O", 0.6134, 0.4236, 0.9592], ["O", 0.5954, 0.4336, 0.7155], ["Ta", 0.6938, 0.5812, 0.9896], ["O", 0.9764, 0.0595, 0.8887], ["O", 0.1438, 0.0391, 0.3912], ["Ta", 0.6894, 0.7381, 0.7021], ["O", 0.0125, 0.6451, 0.0692], ["O", 0.0721, 0.3131, 0.9241], ["O", 0.6611, 0.0563, 0.9946], ["O", 0.6146, 0.835, 0.5779], ["Ta", 0.4414, 0.8016, 0.9037], ["O", 0.2722, 0.8832, 0.976], ["O", 0.0482, 0.8456, 0.8686], ["O", 0.6453, 0.2599, 0.5599], ["O", 0.6075, 0.5574, 0.1682], ["Ta", 0.6261, 0.0407, 0.8136], ["O", 0.2728, 0.6332, 0.3448], ["O", 0.4267, 0.8422, 0.4099], ["O", 0.1748, 0.5445, 0.9018], ["Hf", 0.9053, 0.9371, 0.7694], ["O", 0.2644, 0.2677, 0.1028], ["O", 0.7501, 0.179, 0.3725], ["Hf", 0.4696, 0.1645, 0.5362], ["O", 0.5245, 0.6475, 0.9709], ["O", 0.8026, 0.1872, 0.1279], ["Ta", 0.7381, 0.1039, 0.5403], ["O", 0.0846, 0.8469, 0.0979], ["O", 0.8296, 0.4968, 0.0486], ["O", 0.0841, 0.5736, 0.672], ["O", 0.1502, 0.4762, 0.1366], ["O", 0.7012, 0.6066, 0.6074], ["O", 0.338, 0.1044, 0.2418], ["Ta", 0.2092, 0.4645, 0.3235], ["O", 0.1293, 0.8091, 0.4701], ["O", 0.2923, 0.7217, 0.8403], ["O", 0.7249, 0.8897, 0.8363], ["O", 0.5291, 0.7444, 0.7725], ["O", 0.6701, 0.7337, 0.3653], ["Ta", 0.2377, 0.5922, 0.7379], ["Ta", 0.6911, 0.4286, 0.5782], ["Ta", 0.9276, 0.7901, 0.1529], ["O", 0.541, 0.2596, 0.1467], ["O", 0.481, 0.9568, 0.8382], ["Hf", 0.4357, 0.5543, 0.1047], ["O", 0.9989, 0.1989, 0.3438], ["O", 0.0018, 0.971, 0.6116], ["Hf", 0.7128, 0.5758, 0.3068], ["O", 0.5808, 0.0712, 0.6542], ["Hf", 0.6644, 0.2497, 0.0095], ["O", 0.7839, 0.0667, 0.7183], ["Hf", 0.4712, 0.3704, 0.8227], ["O", 0.0362, 0.4944, 0.3272], ["O", 0.3814, 0.4444, 0.9789], ["Ta", 0.2644, 0.1734, 0.7236], ["O", 0.4154, 0.2605, 0.6795], ["O", 0.133, 0.2257, 0.6373], ["O", 0.6332, 0.4727, 0.4284], ["O", 0.2099, 0.0599, 0.8356], ["O", 0.9412, 0.8488, 0.3057], ["O", 0.8097, 0.2627, 0.9088], ["Ta", 0.283, 0.756, 0.4543], ["O", 0.8515, 0.7995, 0.6603], ["O", 0.3137, 0.6778, 0.0944], ["O", 0.8606, 0.4214, 0.5691], ["Ta", 0.5968, 0.8782, 0.4162], ["Ta", 0.8542, 0.2538, 0.2744], ["Hf", 0.1612, 0.137, 0.2483], ["O", 0.8231, 0.42, 0.2792], ["O", 0.3053, 0.6867, 0.6008], ["O", 0.8556, 0.9281, 0.0859], ["O", 0.0872, 0.0877, 0.087], ["O", 0.787, 0.9507, 0.4738]]}, "structure_after_r2scan": {"lattice_angstrom": [[11.027, 0.085, 0.102], [0.085, 11.353, 0.01], [0.102, 0.01, 11.207]], "sites_fractional": [["O", 0.2947, 0.2888, 0.8586], ["Hf", 0.9461, 0.8338, 0.4867], ["Ta", 0.4013, 0.2614, 0.2368], ["Hf", 0.9504, 0.2085, 0.9927], ["O", 0.3153, 0.0827, 0.5958], ["O", 0.5744, 0.0468, 0.4442], ["O", 0.8868, 0.1732, 0.5528], ["Hf", 0.0532, 0.1208, 0.5206], ["Hf", 0.0068, 0.5147, 0.5267], ["O", 0.1872, 0.4634, 0.4888], ["O", 0.6459, 0.9291, 0.244], ["O", 0.3728, 0.4428, 0.2363], ["Ta", 0.2103, 0.3806, 0.9885], ["Ta", 0.1229, 0.972, 0.9586], ["O", 0.8723, 0.6316, 0.2406], ["O", 0.5629, 0.2054, 0.8633], ["O", 0.9819, 0.3231, 0.1445], ["O", 0.5233, 0.8542, 0.0412], ["Ta", 0.9656, 0.4977, 0.1633], ["O", 0.2179, 0.2966, 0.3205], ["Ta", 0.6788, 0.9067, 0.0866], ["Hf", 0.1697, 0.7121, 0.9899], ["O", 0.448, 0.2684, 0.3951], ["O", 0.9354, 0.6622, 0.4831], ["O", 0.745, 0.6378, 0.8454], ["O", 0.747, 0.7381, 0.0767], ["O", 0.3535, 0.4784, 0.7301], ["O", 0.6173, 0.4228, 0.9597], ["O", 0.5993, 0.4309, 0.718], ["Ta", 0.694, 0.5782, 0.9891], ["O", 0.9749, 0.0588, 0.8895], ["O", 0.1437, 0.0425, 0.3871], ["Ta", 0.6931, 0.7353, 0.7022], ["O", 0.0127, 0.6449, 0.0727], ["O", 0.0714, 0.317, 0.9238], ["O", 0.6591, 0.055, 0.9939], ["O", 0.6176, 0.8336, 0.5799], ["Ta", 0.4391, 0.802, 0.9045], ["O", 0.2729, 0.8821, 0.9701], ["O", 0.0493, 0.8468, 0.8657], ["O", 0.6453, 0.2609, 0.5566], ["O", 0.6044, 0.5602, 0.1685], ["Ta", 0.6251, 0.039, 0.8144], ["O", 0.2745, 0.6314, 0.3411], ["O", 0.4304, 0.84, 0.4108], ["O", 0.1745, 0.5449, 0.9016], ["Hf", 0.9066, 0.9358, 0.7693], ["O", 0.2639, 0.2712, 0.1016], ["O", 0.7515, 0.1765, 0.3728], ["Hf", 0.4665, 0.1655, 0.5359], ["O", 0.5247, 0.6459, 0.9708], ["O", 0.8045, 0.1881, 0.1259], ["Ta", 0.7365, 0.1032, 0.541], ["O", 0.0813, 0.8464, 0.0932], ["O", 0.8335, 0.497, 0.0498], ["O", 0.0828, 0.5706, 0.6759], ["O", 0.1499, 0.4768, 0.1374], ["O", 0.7039, 0.6041, 0.6106], ["O", 0.3389, 0.1084, 0.2387], ["Ta", 0.21, 0.4651, 0.325], ["O", 0.1341, 0.8145, 0.4657], ["O", 0.2917, 0.7201, 0.8355], ["O", 0.7264, 0.8902, 0.8385], ["O", 0.5316, 0.7434, 0.7742], ["O", 0.672, 0.7332, 0.3666], ["Ta", 0.2392, 0.5915, 0.7358], ["Ta", 0.6897, 0.4268, 0.5763], ["Ta", 0.9236, 0.7858, 0.1536], ["O", 0.5441, 0.263, 0.1472], ["O", 0.4797, 0.9545, 0.8377], ["Hf", 0.4316, 0.5555, 0.1036], ["O", 0.9978, 0.2042, 0.3467], ["O", 0.0047, 0.9711, 0.6102], ["Hf", 0.7072, 0.575, 0.3076], ["O", 0.5795, 0.0748, 0.6554], ["Hf", 0.6651, 0.2472, 0.0072], ["O", 0.7831, 0.0638, 0.7181], ["Hf", 0.4713, 0.3681, 0.8234], ["O", 0.0346, 0.4914, 0.3313], ["O", 0.382, 0.4456, 0.9782], ["Ta", 0.2602, 0.1779, 0.7271], ["O", 0.4139, 0.2608, 0.68], ["O", 0.1253, 0.2283, 0.6437], ["O", 0.6252, 0.478, 0.4328], ["O", 0.2108, 0.0639, 0.8396], ["O", 0.9384, 0.8434, 0.3055], ["O", 0.8123, 0.2614, 0.9062], ["Ta", 0.287, 0.7527, 0.4506], ["O", 0.8552, 0.8006, 0.6605], ["O", 0.3095, 0.6793, 0.0883], ["O", 0.8609, 0.419, 0.5642], ["Ta", 0.6013, 0.8784, 0.4195], ["Ta", 0.8527, 0.2548, 0.2733], ["Hf", 0.1591, 0.1424, 0.2464], ["O", 0.818, 0.4191, 0.2802], ["O", 0.3049, 0.6828, 0.5966], ["O", 0.8553, 0.9248, 0.0848], ["O", 0.0874, 0.0873, 0.0868], ["O", 0.7864, 0.9507, 0.4736]]}, "run_times": ["r²SCAN and HSE06 on the channel's crystal in our DFT code (8 atoms): 46 s on 16 vCPUs (Intel Xeon).", "melt, quench and vibrations of the glass with PET-MAD, 6 runs (99 atoms): 2,014 to 2,420 s each on 4 vCPUs (AMD EPYC).", "r²SCAN relaxation of the glass in our DFT code, 6 runs (99 atoms): 110 to 450 s each on 16 vCPUs (AMD EPYC, Intel Xeon).", "levels of the glass in our DFT code, once with HSE06 and twice with dielectric-dependent PBE0, 6 runs (99 atoms): 310 to 580 s each on 16 vCPUs (AMD EPYC, Intel Xeon).", "melt and quench of the insulator on the channel with PET-MAD, 10 runs (222 atoms): 1,087 to 1,449 s each on 16 vCPUs (AMD EPYC).", "r²SCAN relaxation of the stack in our DFT code, 10 runs (222 atoms): 251 to 593 s each on 16 vCPUs (AMD EPYC, Intel Xeon)."]}